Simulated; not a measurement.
{"material": "amorphous Hf₃₁La₂₄Sr₂₄Al₂₁ oxide", "nominal_atomic_percent": {"Al": 8.28, "Hf": 12.23, "La": 9.47, "O": 60.55, "Sr": 9.47}, "how_its_cells_were_made": "The learned potential PET-MAD-S 1.6 cooled 6 melts of about 101 atoms (starting temperature 4200 to 4500 K) at 93 to 99 K/ps, with its pressure corrected to DFT's, to 45% of their starting temperature, and then to 300 K in a few ps. VASP, in r²SCAN+rVV10 without spin, then relaxed each glass's atoms and volume at 0 K. Springs kept the hot anions from pairing. So fast a quench leaves more disorder than a real glass has, and the composition may really crystallise or unmix.", "cells": 6, "density": {"method": "The volume that VASP's r²SCAN+rVV10 gave after the learned potential's quench.", "known_error": "It was 4% from the measured density (root mean square) in 45 oxide glasses and dense films.", "g_per_cm3": 6.18}, "thermal_conductivity": {"method": "Calculated by the harmonic theory of Allen and Feldman, in r²SCAN+rVV10 without spin, by our plane-wave PAW DFT code. That relaxed each cell's atoms again at its volume, to 0.003 eV/Å, and found its force constants by perturbation theory, at 500 eV and Γ. They were interpolated to 4×4×4 wavevectors, with the long-ranged forces of the Born charges. A mode's diffusivity sums its couplings to the others by the heat flux, and we gave that sum's delta function a Gaussian's standard deviation of 0.93 to 1 meV, which is four spacings of the lower half of the modes. The modes have Bose–Einstein statistics, and the structure is frozen at every temperature. Anharmonicity, the long free paths of sound waves, any electrons' heat and a film's interfaces are left out.", "known_error": "It usually reads low, and it failed its check on films. For about 55 bulk oxide glasses at room temperature, it gave a median 0.8 of the measured value, and 0.65 to 1.1 for eight in ten. About a quarter of those were measured as diffusivities, which we multiplied by our own heat capacities. For 19 oxide and nitride films the median was 0.8 too, but that range was 0.5 to 1.6, and it predicted the changes between one laboratory's films no better than assuming none. In–Zn and In–Ga–Zn oxides read 0.45 to 0.75, and no oxide of Hf or Zr could be checked. Other temperatures are nearly unchecked, and the cold values can be much lower still, as Si₃N₄'s was at 100 K.", "numerical_tests": "In tests on three to fourteen oxide cells each, other k-points, a higher cutoff or HSE06 moved the value at 300 K by under 2%. Twice the atoms moved Al₂O₃'s by 2%, and SiO₂'s by −1 ± 8%. VASP's force constants, with our own sum, agreed within 3% in two cells.", "cautions": ["Some of these results are doubtful; see the notes after them."], "at_300_k_w_per_m_k": 0.683, "its_standard_error_over_the_cells": 0.01, "by_cell_at_300_k_w_per_m_k": {"1": 0.708, "2": 0.667, "3": 0.667, "4": 0.74, "5": 0.648, "6": 0.668}, "thermal_diffusivity_at_300_k_mm2_per_s": 0.314, "by_temperature_w_per_m_k": {"100 K": 0.375, "150 K": 0.496, "200 K": 0.582, "250 K": 0.641, "300 K": 0.683, "400 K": 0.735, "500 K": 0.763, "600 K": 0.779}, "notes_on_the_results": {"cautions": ["In cells 3 and 6, some interpolated modes away from Γ are imaginary, and are left out."]}}, "minimum_thermal_conductivity": {"method": "Cahill and Pohl's formula, for comparison, with the speeds of sound from Voigt's averages of VASP's r²SCAN+rVV10 elastic constants. For those a learned potential proposed how the ions follow a strain.", "known_error": "For about 75 oxides and nitrides, the value at 300 K was a median 1.0 times the measured one, and 0.7 to 1.6 for eight in ten. Such cells' Young's moduli average about a fifth under the measured ones, so the speeds are probably a tenth low.", "longitudinal_and_transverse_speeds_km_per_s": [4.41, 2.25], "at_300_k_w_per_m_k": 0.76, "at_high_temperature_w_per_m_k": 0.82}, "thermodynamics": {"method": "Our harmonic sums over the same r²SCAN+rVV10 modes of our DFT code, at constant volume.", "known_error": "They weren't checked against measurements. They leave out anharmonicity, expansion, the glass transition and the configurational entropy.", "heat_capacity_j_per_g_k": {"100 K": 0.163, "150 K": 0.233, "200 K": 0.285, "250 K": 0.324, "300 K": 0.352, "400 K": 0.387, "500 K": 0.407, "600 K": 0.42}, "vibrational_entropy_at_300_k_j_per_k_and_mole_of_atoms": 22.4, "zero_point_energy_mev_per_atom": 63.2}, "vibrations": {"method": "Our sums over the same harmonic r²SCAN+rVV10 modes and Allen–Feldman diffusivities of our DFT code, with the cells pooled. A participation ratio is 1 where all atoms share a mode's energy equally.", "known_error": "They weren't checked against measurements. In four cells of various glasses, VASP's wavenumbers agreed within about 5 cm⁻¹ (root mean square). So small a cell describes the lowest band poorly, and overstates a localised mode's participation ratio.", "columns": ["per cent of the modes", "their mean diffusivity in mm²/s", "per cent of the conductivity at 300 K", "their mean participation ratio at Γ", "per cent of the infrared intensity at Γ, by the Born charges of every cell"], "by_wavenumber_per_cm": {"0 to 50": [2.8, 0.696, 8.1, 0.19, 0.3], "50 to 100": [10.0, 0.464, 18.6, 0.24, 1.4], "100 to 150": [11.5, 0.368, 16.7, 0.28, 2.9], "150 to 200": [9.5, 0.288, 10.5, 0.33, 5.0], "200 to 250": [8.2, 0.217, 6.6, 0.37, 7.4], "250 to 300": [7.9, 0.251, 7.1, 0.35, 12.0], "300 to 350": [7.4, 0.27, 6.7, 0.33, 11.8], "350 to 400": [6.8, 0.299, 6.4, 0.32, 11.7], "400 to 450": [6.3, 0.287, 5.3, 0.31, 8.1], "450 to 500": [5.9, 0.27, 4.3, 0.27, 7.5], "500 to 550": [5.1, 0.276, 3.5, 0.26, 7.3], "550 to 600": [3.9, 0.26, 2.3, 0.23, 4.7], "600 to 650": [3.2, 0.225, 1.5, 0.21, 4.3], "650 to 700": [3.3, 0.175, 1.1, 0.15, 4.2], "700 to 750": [2.7, 0.125, 0.5, 0.12, 2.9], "750 to 800": [2.8, 0.143, 0.6, 0.11, 4.0], "800 to 850": [1.8, 0.123, 0.3, 0.08, 3.0], "850 to 900": [0.8, 0.052, 0.0, 0.04, 1.3], "900 to 950": [0.2, 0.028, 0.0, 0.02, 0.3]}}, "dielectric_response": {"method": "Perturbation theory in r²SCAN+rVV10 by our DFT code, on a shifted 2×2×2 mesh, with the ions' part from the harmonic modes at Γ. One soft mode can dominate that part in a cell, so these are medians over every cell.", "known_error": "These weren't themselves checked against measurements. In 356 oxide cells both constants were a median 2% above those of a method in VASP, whose static constant erred by about 25% against measured oxides. That one was 1.6 to 1.8 times too high for five of nine films with much La or Zr, and only 0.4 to 0.6 of the four highest measured constants, those of Nb₂O₅, SrTa₂O₆, LaLuO₃ and a bismuth borate.", "electronic_dielectric_constant": 3.64, "static_dielectric_constant": 17.8, "mean_born_charges_e": {"Al": 2.66, "Hf": 4.55, "La": 4.04, "O": -2.3, "Sr": 2.51}}, "run_times": ["r²SCAN+rVV10 relaxation, perturbation theory with a field and Allen–Feldman sums in our DFT code, 6 runs (99 to 104 atoms): 606 to 940 s each on 16 vCPUs (AMD EPYC)."]}